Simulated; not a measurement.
{"material": "amorphous Sb₅₀Se₅₀", "family": "selector and phase-change alloys", "design": {"base": "Se", "second": "Sb", "second_percent": 50, "third": null, "third_percent": 0, "fourth": null, "fourth_percent": 0}, "nominal_atomic_percent": {"Sb": 50.0, "Se": 50.0}, "method": "One cell of this glass, which learned potentials quenched from the melt and DFT then relaxed. One cell's values scatter about the glass's. The melts were cooled under a load, which was chosen to bring six trial glasses near their measured densities. So fast a quench leaves more disorder than a real glass has, and the composition may really crystallise or unmix. VASP then calculated the cells in r²SCAN+rVV10 at one k-point, without spin. A cell counts as relaxed if no force is over 0.15 eV/Å. A learned potential proposes how the ions follow a strain or a field, and directions in which it slides are pinned. That can leave one cell's modulus a fifth too high. The moduli are Voigt's averages, an upper bound. Neighbours are counted within 0.4 Å of the sum of their covalent radii but not across four-membered rings, and their means are over the atoms. The mean bond length averages each kind of bond's median. The formation energy is from the elements' crystals and molecules, whose runs had their own cutoff and k-meshes, with no correction. The electrons' responses are plain r²SCAN's. The spectrum is of independent electrons on a finer mesh, with the empty bands raised by HSE06's shift. Tauc's line is fitted where α is 100,000 to 400,000 per cm. The index is at 1550 nm, from that spectrum alone. The index leaves out the defects' absorption, below the Tauc gap or under 0.25 eV in r²SCAN. A nearly gapless cell's index can be a fifth from the others'.", "check_against_measurements": {"summary": "Against measurements on chalcogenide films and glasses, this method's mean error, and its root-mean-square error in a change, were: density 3% low and 4% (32 cases, and 1 with no value); Young's modulus 14% low and 20% (32 cases); index 7% high and 11% (18 cases); dielectric constant κ 4% high and 24% (8 cases, and 2 with no value); Tauc gap 22% low and 29% (27 cases). Over amorphous materials of all sorts, they were 1% high and 2% for 50 bond lengths, and 1% high and 13% for 53 coordination numbers. Between like materials the Tauc gap did no better than predicting no change. There were too few cases to judge dielectric constant κ. No formation energy or thermal conductivity was compared.", "properties": {"density": {"bar": "met", "least_change_taken_as_resolved": "10%"}, "Young's modulus": {"bar": "missed, with an error in a change of 20%, against a bar of 13% and 44% for predicting no change", "least_change_taken_as_resolved": "22%"}, "refractive index": {"bar": "missed, with an error in a change of 11%, against a bar of 3.5% and 22% for predicting no change", "least_change_taken_as_resolved": "13%"}, "mean bond length": {"bar": "missed, with an error in a change of 2.7% among films, against a bar of 2% and 22% for predicting no change", "least_change_taken_as_resolved": "4%"}, "mean coordination number": {"bar": "missed, with an error in a change of 13% (15% among films), against a bar of 10% and 69% for predicting no change", "least_change_taken_as_resolved": "17%"}}, "failed": {"Tauc gap, between like materials": "an error in a change of 29%, against a bar of 9% and 24% for predicting no change"}}, "atoms_in_the_cell": {"Sb": 50, "Se": 50}, "density_g_per_cm3": 5.366, "youngs_modulus_gpa": 19.188, "mean_coordination": 2.66, "mean_bond_length_angstrom": 2.692, "formation_energy_ev_per_atom": -0.121, "static_dielectric_constant": 27.444, "refractive_index": 3.927, "tauc_gap_ev": 0.943, "bulk_modulus_gpa": 18.033, "shear_modulus_gpa": 7.254, "electronic_dielectric_constant": 13.843, "hse06_gap_between_levels_at_gamma_ev": 0.965, "failures": [], "structure_from_the_learned_potential": {"cubic_cell_side_angstrom": 14.409, "positions_angstrom": {"Sb": [[14.02, 0.266, 14.231], [13.689, 10.345, 12.726], [1.206, 6.686, 5.226], [9.77, 2.435, 3.087], [4.118, 2.033, 10.8], [12.961, 3.572, 6.587], [5.338, 5.308, 4.825], [4.433, 9.125, 10.154], [2.722, 9.531, 7.825], [10.798, 10.736, 9.969], [13.377, 6.529, 1.429], [7.066, 2.052, 6.469], [6.481, 7.681, 8.743], [0.264, 11.922, 0.611], [8.771, 12.036, 13.893], [8.29, 11.292, 3.406], [1.466, 13.796, 11.291], [5.327, 4.477, 9.756], [6.917, 4.72, 12.189], [4.785, 13.267, 7.466], [3.109, 0.344, 4.753], [9.511, 5.322, 3.579], [4.972, 6.483, 13.511], [10.896, 8.405, 11.646], [5.267, 0.105, 1.308], [10.28, 8.346, 5.206], [0.695, 6.541, 11.58], [9.662, 2.16, 9.15], [13.556, 11.059, 5.686], [3.121, 7.148, 1.881], [4.165, 11.525, 13.309], [7.988, 7.48, 11.25], [5.143, 2.624, 13.457], [1.316, 2.332, 8.671], [0.664, 3.288, 2.813], [11.613, 3.447, 0.411], [7.586, 13.453, 10.407], [7.709, 10.058, 7.687], [9.758, 5.049, 9.404], [3.542, 6.546, 11.059], [10.485, 13.902, 5.818], [11.521, 13.976, 2.46], [13.157, 13.586, 8.503], [6.961, 10.271, 1.023], [5.778, 3.706, 2.466], [10.351, 9.434, 2.467], [7.908, 5.21, 1.157], [13.043, 7.075, 8.44], [12.198, 2.762, 12.036], [3.569, 10.899, 3.447]], "Se": [[10.493, 2.105, 5.84], [1.358, 8.553, 3.347], [7.869, 5.191, 5.599], [2.098, 11.229, 11.66], [9.88, 1.68, 11.665], [7.23, 1.773, 3.583], [1.146, 2.074, 5.293], [3.137, 10.092, 0.869], [13.623, 11.009, 8.295], [3.241, 13.743, 14.26], [1.714, 14.044, 8.673], [7.042, 2.129, 9.348], [11.685, 5.165, 11.115], [11.348, 9.764, 13.814], [14.021, 0.71, 2.386], [10.437, 13.446, 8.399], [3.476, 1.608, 2.531], [4.844, 10.811, 6.582], [6.367, 8.785, 12.747], [1.622, 2.809, 11.205], [5.407, 12.783, 3.325], [1.678, 12.612, 3.785], [11.038, 5.327, 7.106], [10.969, 10.891, 5.361], [11.063, 6.001, 0.342], [7.182, 13.753, 6.645], [3.376, 7.327, 6.702], [8.56, 8.239, 0.959], [0.528, 8.146, 13.646], [0.385, 5.191, 7.889], [8.913, 2.846, 0.438], [0.522, 8.439, 9.817], [5.404, 7.464, 3.055], [8.788, 13.408, 1.759], [0.052, 4.557, 0.18], [2.706, 5.045, 3.473], [13.15, 4.866, 3.693], [12.673, 11.604, 2.249], [13.436, 8.177, 6.108], [5.148, 12.702, 10.004], [13.305, 13.429, 11.281], [13.101, 13.783, 5.58], [7.036, 13.791, 12.943], [8.323, 10.961, 10.88], [3.289, 4.211, 14.1], [4.602, 2.614, 6.328], [13.06, 2.182, 8.83], [10.079, 8.876, 8.305], [7.711, 8.945, 5.285], [11.436, 0.048, 14.316]]}}, "structure_relaxed_by_dft": {"cubic_cell_side_angstrom": 14.591, "positions_angstrom": {"Sb": [[14.203, 14.325, 0.072], [14.057, 10.319, 13.0], [1.334, 6.703, 5.284], [9.89, 2.585, 3.064], [4.21, 2.064, 10.745], [13.277, 3.634, 6.74], [5.535, 5.549, 4.85], [4.514, 9.218, 10.393], [2.671, 9.397, 8.15], [11.017, 10.674, 9.958], [13.67, 6.456, 1.354], [7.195, 2.273, 6.433], [6.64, 8.008, 8.908], [14.525, 11.488, 1.115], [8.647, 12.179, 14.425], [8.258, 11.265, 3.803], [1.166, 13.958, 11.52], [5.556, 4.471, 9.775], [7.062, 4.676, 12.294], [5.017, 13.62, 7.547], [3.079, 0.517, 4.756], [9.809, 5.486, 3.618], [5.04, 6.402, 13.604], [11.181, 8.409, 11.761], [5.228, 0.253, 1.204], [10.558, 8.436, 5.982], [0.865, 6.622, 11.587], [9.788, 2.129, 9.252], [13.534, 11.178, 5.688], [3.235, 7.336, 2.02], [4.099, 11.831, 13.512], [8.148, 7.571, 11.43], [5.274, 2.572, 13.413], [1.407, 2.251, 8.835], [0.751, 3.214, 2.584], [11.77, 3.518, 0.347], [7.902, 13.513, 10.658], [7.367, 10.507, 7.638], [9.88, 5.006, 9.58], [3.717, 6.538, 11.08], [10.627, 14.157, 5.861], [11.187, 14.238, 2.348], [13.317, 13.687, 8.565], [6.828, 10.458, 1.382], [5.968, 3.996, 2.454], [10.353, 9.55, 2.779], [8.089, 5.534, 1.283], [13.201, 7.055, 8.538], [12.207, 2.688, 12.176], [3.441, 11.221, 3.421]], "Se": [[10.719, 2.153, 5.776], [1.408, 8.655, 3.471], [8.132, 5.478, 5.585], [2.224, 11.533, 11.706], [9.862, 1.672, 11.791], [7.35, 2.023, 3.552], [1.139, 2.228, 5.176], [2.787, 10.53, 0.867], [13.937, 11.152, 8.255], [3.192, 14.114, 14.308], [1.745, 14.197, 8.965], [7.166, 2.092, 9.311], [11.718, 5.143, 11.35], [11.683, 9.741, 13.919], [14.077, 0.808, 2.392], [10.62, 13.607, 8.443], [3.567, 1.766, 2.54], [4.998, 11.164, 6.603], [6.54, 8.694, 13.048], [1.783, 2.851, 11.347], [5.385, 12.949, 3.07], [1.584, 12.94, 3.896], [11.27, 5.306, 7.313], [10.937, 10.991, 5.87], [11.294, 6.089, 0.343], [7.269, 14.178, 6.416], [3.446, 7.306, 6.852], [8.836, 8.808, 0.842], [0.895, 8.157, 13.689], [0.452, 5.25, 8.037], [8.988, 3.177, 0.445], [0.619, 8.573, 9.83], [5.545, 7.748, 3.109], [8.654, 13.723, 1.962], [14.543, 4.462, 14.566], [2.842, 5.206, 3.55], [13.474, 4.837, 3.537], [12.038, 11.635, 2.298], [13.435, 8.162, 6.174], [5.53, 12.686, 9.952], [13.249, 13.271, 11.278], [13.213, 13.871, 5.585], [7.051, 13.827, 13.133], [8.738, 11.099, 11.19], [3.407, 4.101, 14.166], [4.722, 2.845, 6.257], [13.304, 2.186, 8.918], [10.099, 8.57, 8.568], [7.796, 9.091, 5.453], [11.592, 14.455, 14.386]]}}, "run_times": ["melt and quench on a learned NEP in LAMMPS, and an anneal on PET-MAD-S 1.6, 6 runs (100 atoms): 675 to 1,226 s each on 4 vCPUs (AMD EPYC, Intel Xeon).", "r²SCAN+rVV10 relaxation in VASP, 5 runs (100 atoms): 433 to 1,209 s each on 16 vCPUs (AMD EPYC, Intel Xeon).", "r²SCAN response to a field in VASP, 2 runs (100 atoms): 1,464 to 2,997 s each on 16 vCPUs (AMD EPYC, Intel Xeon).", "r²SCAN+rVV10 force constants in VASP, 2 runs (100 atoms): 423 to 739 s each on 16 vCPUs (AMD EPYC, Intel Xeon).", "r²SCAN+rVV10 elastic constants in VASP, 5 runs (100 atoms): 713 to 1,429 s each on 16 vCPUs (AMD EPYC, Intel Xeon).", "HSE06 levels in VASP, 3 runs (100 atoms): 148 to 236 s each on 16 vCPUs (AMD EPYC, Intel Xeon).", "r²SCAN optical spectrum in VASP, 3 runs (100 atoms): 549 to 749 s each on 16 vCPUs (AMD EPYC, Intel Xeon).", "r²SCAN response to a field in VASP, with no result: 5,948 s on 16 vCPUs (AMD EPYC)."]}